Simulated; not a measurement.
{"formula": "BaCu2F8", "space_group": "I-4", "property": "refractive index and optical absorption", "method": {"name": "r²SCAN by independent particles, moved to HSE06's gap, without excitons, local fields, phonons or spin–orbit coupling", "program": "dft"}, "notes": ["The onsets share the error of HSE06's gap. In our one test on a compound with trivalent Cu, Ag or Au, the mixed-valent AgO, HSE06's gap was a few tenths of an eV narrower than the measured one, though it often overstates other metals' gaps between d levels.", "Coordinates of k are in the reciprocal axes of the conventional cell.", "The remaining notes are on the crystal's structure and ground state.", "In our tests on oxides and fluorides of Cu or Ag that is beyond divalent, the gap in r²SCAN was typically 45 to 65% narrower than HSE06's, which may itself be too wide."], "caution": "Some of these results are doubtful; see the notes after them.", "structure": {"cell": {"a": 9.422, "c": 7.139}, "sites": [["Ba", "2a", 0, 0, 0], ["Ba", "2c", 0, 0.5, 0.25], ["Cu", "8g", 0.1611, 0.2127, 0.6198], ["F", "8g", 0.0139, 0.8211, 0.689], ["F", "8g", 0.0497, 0.7904, 0.2799], ["F", "8g", 0.1199, 0.6154, 0.9611], ["F", "8g", 0.1632, 0.2608, 0.0441]], "relaxed_in": "r²SCAN", "starting_structure": "a guess, made by putting other elements into another crystal's structure, and relaxing or resizing it with learned potentials"}, "values": {"refractive_index_at_long_wavelengths": 1.64, "electronic_permittivity": 2.7, "refractive_index_at_589_nm": 1.68, "refractive_index_at_589_nm_by_polarisation": {"across c": 1.75, "along c": 1.54}, "birefringence_at_long_wavelengths": 0.192, "birefringence_at_589_nm": 0.217, "abbe_number": 23, "onset_of_direct_absorption_at_1_per_μm_eV": 4.05, "onset_above_band_gap_eV": 0.03, "onset_of_direct_absorption_at_10_per_μm_eV": 4.21, "direct_absorption_at_589_nm_per_μm": 0, "efficiency_of_an_ideal_solar_cell_0.5_μm_thick_by_direct_absorption_percent": 0.0}, "ground_state": {"method": "r²SCAN", "program": "dft", "energy_above_hull_meV_per_atom": 63, "magnetic_order": "none"}, "notes_on_the_results": {"notes": ["The shift to HSE06's gap, of 2.08 eV, is probably set by d or f levels. It would then be false for the other transitions, and this spectrum far from the real one.", "Every transition is moved up by 2.08 eV, which makes the least direct gap 4.05 eV, as in HSE06. The band gap in HSE06 is 4.03 eV, and without phonons nothing is absorbed between the two.", "The transition across r²SCAN's least direct gap, at the zone-boundary point k = (0.5, 0, 0.5), is forbidden or nearly so: its Kane energy 2|p|²/m is under 0.01 eV. The first transition at that point whose mean Kane energy is 1 eV or more lies 2.79 eV higher.", "The polarisations' onsets lie close together: their spread, from where one reaches 1 per μm to where all do, is 0.01 eV.", "Up to 11 eV, the mean ε₂, smoothed by 0.1 eV, has peaks of 0.90 at 4.3 eV, 1.2 at 4.8 eV, 2.7 at 5.5 eV and 6.7 at 6.8 eV.", "The shift exceeds the gap that it corrects, so the strength of the absorption near the edge is uncertain.", "If this gap lies between the filled and the empty d levels of Cu, HSE06 may overstate it, since in pyrite it sets such levels over 1 eV farther apart than GW does (Zhang and Jiang, 2021, Front. Chem. 9, 747972). The onsets would then be too high, and the index too low.", "In hindsight, the test on AgO probably shows no error of HSE06's.", "The remaining notes are on the crystal's structure and ground state.", "Learned potentials relaxed some other structures of this formula and put them higher, and DFT didn't calculate them, so one may still be lower."], "on_the_method": {"known_error": "In our test on pyrite, in which so large a shift was set by d levels, this method put the edge of absorption over 1 eV too high."}}, "run_times": {"this_property": ["HSE06 single point with band energies (22 atoms, 45 k-points, bands at 6 k-points): 51 s on 16 vCPUs (AMD EPYC).", "r²SCAN single point with independent-particle optics (22 atoms, 4×4×4 k-mesh, 182 bands, k·p interpolation between the k-points): 67 s on 4 vCPUs (AMD EPYC).", "r²SCAN single point with independent-particle optics (22 atoms, 4×4×4 k-mesh, 1 k-point for the optics, 42 empty bands): 39 s on 4 vCPUs (AMD EPYC).", "Together these used 21 vCPU-minutes."]}}